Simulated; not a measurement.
{"formula": "C8H5F3N2", "space_group": "P3_2", "property": "Bader charges", "method": {"name": "r²SCAN+rVV10, with Bader's analysis of the density", "program": "our DFT code", "known_error": "In our tests on over 100 crystals, our DFT code's and VASP's mean charges of an element differed by 0.01 e in the median, and by about 0.3 e at most, in perchlorates, where our DFT code's match a calculation with all the electrons."}, "notes": ["Sites are numbered by element in the order of the structure's list, and are given only where an element's atoms differ by 0.05 e or more.", "A Bader charge is not an oxidation state: in a salt it's usually smaller, and in an alloy it also counts how the atoms share the space.", "Our own script averages the atoms' charges, and gives any maximum of the density on a bond between two like atoms of a non-metal or metalloid to those atoms.", "The remaining notes are on the crystal's structure and ground state.", "In a crystal of molecules, the gap in r²SCAN+rVV10 was typically 35 to 45% narrower than by G₀W₀ in our tests."], "values": {"mean_charges_e": {"C": 0.35, "H": 0.16, "N": -0.8, "F": -0.67}, "charges_of_unlike_sites_e": {"C1": 0.01, "C2": 0.43, "C3": -0.03, "C4": -0.01, "C5": -0.03, "C6": 0.57, "C7": 0.0, "C8": 1.86, "H1": 0.54, "H2": 0.06, "H3": 0.08, "H4": 0.05, "H5": 0.09, "N1": -0.86, "N2": -0.73}, "mean_basin_volumes_Å3": {"C": 9.5, "H": 5.9, "N": 14.3, "F": 14.9}}, "structure": {"cell": {"a": 12.37, "c": 4.175}, "sites": [["C", "3a", -0.0033, 0.4371, 0], ["C", "3a", 0.0817, 0.298, 0.066], ["C", "3a", 0.0966, 0.524, 0.1767], ["C", "3a", 0.1823, 0.3856, 0.2486], ["C", "3a", 0.1875, 0.4982, 0.301], ["C", "3a", 0.3037, 0.0948, 0.1183], ["C", "3a", 0.3329, 0.0115, 0.2774], ["C", "3a", 0.3886, 0.2164, 0.9628], ["H", "3a", 0.0357, 0.9031, 0.3534], ["H", "3a", 0.1053, 0.6139, 0.2264], ["H", "3a", 0.114, 0.7484, 0.6794], ["H", "3a", 0.2626, 0.5683, 0.4458], ["H", "3a", 0.5303, 0.0736, 0.2425], ["N", "3a", 0.05, 0.1806, 0.9736], ["N", "3a", 0.1828, 0.0564, 0.1388], ["F", "3a", 0.3254, 0.2507, 0.7624], ["F", "3a", 0.4461, 0.3104, 0.1768], ["F", "3a", 0.4799, 0.2136, 0.7964]], "relaxed_in": "r²SCAN+rVV10", "starting_structure": "a measured one from the Crystallography Open Database"}, "ground_state": {"method": "r²SCAN+rVV10", "program": "our DFT code", "energy_above_hull_meV_per_atom": 294, "magnetic_order": "none"}, "notes_on_the_results": {"notes": ["The basins leave out 3% of the cell, where the density is under 0.001 electrons per bohr³.", "The remaining notes are on the crystal's structure and ground state.", "Its volume ends 7% smaller than in the measured structure from which it began. The calculation leaves out thermal and zero-point expansion."]}, "run_times": {"this_property": ["Our DFT code, r²SCAN+rVV10 single point with Bader charges (54 atoms, 81 k-points): 48 s on 16 vCPUs (AMD EPYC)."]}}